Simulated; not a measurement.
{"formula": "Cs3Sb2Cl9", "space_group": "P-3m1", "property": "relaxed structure and ground state", "method": {"name": "vdW-DF3-opt2", "program": "VASP 6.6.1", "in_general": "The crystal is relaxed with density functional theory in VASP, a plane-wave PAW code, using vdW-DF3-opt2, a nonlocal van der Waals functional, with spin. DFT starts from a learned potential's guess (PET-MAD or PET-OMat) where that lies near the starting structure, and from the starting structure too where the guess goes far. A few collinear magnetic orders are tried wherever a moment survives, and the relaxation keeps the starting symmetry unless such an order lowers it. All this is at 0 K, for perfectly ordered crystals, without zero-point energy, spin–orbit coupling or a Hubbard U. VASP gives the energies, forces and stresses, and our own optimiser moves the atoms and the cell, with the stress corrected for the finite cutoff."}, "structure": {"cell": {"a": 7.471, "c": 9.231}, "sites": [["Cs", "1a", 0, 0, 0], ["Cs", "2d", "1/3", "2/3", 0.3321], ["Sb", "2d", "1/3", "2/3", 0.8085], ["Cl", "3e", 0.5, 0, 0], ["Cl", "6i", 0.1691, 0.8309, 0.6603]], "relaxed_in": "vdW-DF3-opt2", "starting_structure": "a measured one from the Crystallography Open Database", "before_relaxation": {"space_group": "P321", "cell": {"a": 7.633, "c": 9.345}, "sites": [["Cs", "1a", 0, 0, 0], ["Cs", "2d", "1/3", "2/3", 0.3241], ["Sb", "2d", "1/3", "2/3", 0.8139], ["Cl", "3e", 0.4706, 0, 0], ["Cl", "6g", 0.1517, 0.7947, 0.6781]]}}, "values": {"volume_Å3_per_atom": 31.87, "density_g_per_cm3": 3.58, "formation_energy_eV_per_atom": -1.625, "band_gap_eV": 2.25, "least_direct_gap_eV": 2.27, "magnetic_order": "none"}, "measured": ["The calculation began from the structure of COD 8104220 (Zeitschrift für Kristallographie 134, 142, 1971)."], "notes_on_the_results": {"notes": ["Relaxed Cs₃Sb₂Cl₉: space group P-3m1, 14 atoms in the primitive cell, 31.87 Å³ per atom, 3.58 g/cm³", "The crystal began in space group P321 with 14 atoms in the primitive cell, and ended within 0.03 Å of this higher symmetry.", "Neighbours: Cs1 has 12 Cl (6 at 3.74 and 6 at 3.82 Å) [CsCl₁₂ cuboctahedron]. Cs2 has 12 Cl (3 at 3.70, 6 at 3.74 and 3 at 3.75 Å) [CsCl₁₂ cuboctahedron]. Sb has 6 Cl (3 at 2.53 and 3 at 2.79 Å). Cl1 has 2 Sb at 2.79 Å (180° apart) and 4 Cs (2 at 3.74 and 2 at 3.75 Å). Cl2 has 1 Sb at 2.53 Å and 4 Cs (1 at 3.70, 2 at 3.74 and 1 at 3.82 Å).", "DFT ends in this structure both from the starting structure and from a learned potential's guess.", "Formation energy: −1.625 eV per atom, from bcc Cs (space group Im-3m), rhombohedral Sb (space group R-3m) and Cl₂ molecules.", "Magnetism: no moments survive from a start with parallel spins.", "Band gap (vdW-DF3-opt2): 2.25 eV, indirect, from Γ to a point near k = (0, 0.17, 0.42). The least direct gap is 2.27 eV, at Γ. Here k is in the reciprocal axes of the conventional cell."]}, "run_times": {"this_calculation": ["VASP, vdW-DF3-opt2 single point, 2 runs (14 atoms, 18 k-points, spin-polarised, light settings): 88 to 92 s each on 16 vCPUs (Intel Xeon).", "The learned potential PET-OMat, finite-difference Hessian to precondition DFT's relaxation, 3 runs (14 atoms): 11 to 14 s each on 4 vCPUs, summing to 38 s.", "VASP, vdW-DF3-opt2 relaxation, 3 runs (14 atoms): from 7.2 min (4×4×4 k-mesh, 3 steps) to 9.3 min (9 k-points, 9 steps) on 16 vCPUs, summing to 24 min.", "VASP, vdW-DF3-opt2 single point with band energies (14 atoms, 18 k-points, bands at 38 k-points): 3.6 min on 16 vCPUs (AMD EPYC).", "Together these used 8.2 vCPU-hours."]}}